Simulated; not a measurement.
{"formula": "BaPtWO6", "space_group": "P312", "property": "refractive index and optical absorption", "method": {"name": "r²SCAN by independent particles, moved to HSE06's gap, without excitons, local fields, phonons or spin–orbit coupling", "program": "dft", "known_error": "In our tests on 54 crystals with direct gaps over 1.2 eV, it missed the refractive index measured below the gap by 3% on average, while Abbe numbers were about a quarter too high, and absorption near the edge was often only half the measured."}, "notes": ["If p, d or f levels of Pt and W form a band edge, spin–orbit coupling mixes them, which can brighten a weak or forbidden transition, though not one that parity forbids, and can shrink the spread between polarisations.", "If this gap lies between the filled and the empty d levels of Pt, excitations within that shell can absorb light far below it.", "The onsets share the error of HSE06's gap. We have no test on such crystals, and in our tests on nine compounds of Pd, Pt or Ir without moments, none an oxide, fluoride or chloride, HSE06 missed the measured gap by 0.3 eV on average, either way.", "Coordinates of k are in the reciprocal axes of the conventional cell.", "The remaining notes are on the crystal's structure and ground state.", "In our tests on compounds of Rh, Ir, Pd, Pt or Au with oxygen or a halogen, the gap in r²SCAN was typically 30 to 50% narrower than HSE06's, which may itself be too wide.", "With spin–orbit coupling a gap in r²SCAN is usually too narrow, so it needn't be nearer the real one than the gap without."], "caution": "Some of these results are doubtful; see the notes after them.", "structure": {"cell": {"a": 5.294, "c": 5.704}, "sites": [["Ba", "1a", 0, 0, 0], ["Pt", "1d", "1/3", "2/3", 0.5], ["W", "1f", "2/3", "1/3", 0.5], ["O", "6l", 0.388, 0.0126, 0.689]], "relaxed_in": "r²SCAN", "starting_structure": "a calculated one from the Alexandria database"}, "values": {"refractive_index_at_long_wavelengths": 2.16, "electronic_permittivity": 4.66, "refractive_index_at_589_nm": 2.25, "refractive_index_at_589_nm_by_polarisation": {"across c": 2.33, "along c": 2.07}, "birefringence_at_long_wavelengths": 0.216, "birefringence_at_589_nm": 0.259, "abbe_number": 16, "onset_of_direct_absorption_at_1_per_μm_eV": 3.37, "onset_above_band_gap_eV": 0.09, "onset_of_direct_absorption_at_10_per_μm_eV": 3.73, "direct_absorption_at_589_nm_per_μm": 0, "efficiency_of_an_ideal_solar_cell_0.5_μm_thick_by_direct_absorption_percent": 1.8}, "ground_state": {"method": "r²SCAN", "program": "dft", "energy_above_hull_meV_per_atom": 109, "magnetic_order": "none"}, "notes_on_the_results": {"notes": ["Every transition is moved up by 1.19 eV, which makes the least direct gap 3.33 eV, as in HSE06. The band gap in HSE06 is 3.28 eV, and without phonons nothing is absorbed between the two.", "The transition across r²SCAN's least direct gap, at a point near k = (0.33, 0.33, 0.03), is weak: its Kane energy 2|p|²/m is 0.08 eV, as a mean over polarisations (0.00 across c and 0.25 along c). No transition at that point up to 3.0 eV higher has a mean Kane energy of 1 eV.", "Some polarisation reaches 1 per μm at 3.33 eV, and at 3.56 eV all of them do, a spread of 0.24 eV. By axis, it is first reached at 3.56 eV across c and 3.33 eV along c.", "Up to 10 eV, the mean ε₂, smoothed by 0.1 eV, has peaks of 5.4 at 4.5 eV, 5.6 at 6.2 eV, 6.2 at 6.7 eV and 4.1 at 9.7 eV.", "Spin–orbit coupling, which is left out, narrows the least direct gap by 0.29 eV, and may move the onsets by as much."]}, "run_times": {"this_property": ["HSE06 single point with band energies (9 atoms, 81 k-points, bands at 6 k-points): 22 s on 16 vCPUs (AMD EPYC).", "r²SCAN single point with independent-particle optics (9 atoms, 150 k-points, 75-point k-mesh for the optics, 84 bands, k·p interpolation between the k-points): 32 s on 4 vCPUs (AMD EPYC).", "r²SCAN single point with independent-particle optics (9 atoms, 150 k-points, 1 k-point for the optics, 29 empty bands): 12 s on 4 vCPUs (AMD EPYC).", "Together these used 8.8 vCPU-minutes."]}}